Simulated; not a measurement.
{"formula": "Ta4Ni2N", "space_group": "Fd-3m", "property": "electric field gradients and quadrupole couplings", "method": {"name": "r²SCAN", "program": "our DFT code", "known_error": "In our tests on 74 crystals, 83 quadrupole couplings of various elements lay typically 10% from the measured ones, and within 25% four times in five, though small ones can be far off."}, "notes": ["The gradients are for atoms at rest. Vzz is the tensor's principal value of largest size. A coupling is the size of eQVzz/h, for the isotope's tabulated quadrupole moment Q (Stone, IAEA, INDC(NDS)-0833, 2021). A site's number counts its element's sites in the structure's order.", "Spin–orbit coupling is left out, which can move the gradients at and beside Ta. In our tests it moved some heavy elements' by next to nothing, and Bi's in Bi₂Se₃ by over half.", "The gradient at Ni is less sure than the known error says. In our repeats of gradients over 0.3 × 10²¹ V/m² that passed our other checks, our DFT code's and VASP's sizes differed by over a quarter at 17 of 48 sites of Ni and 12 of 44 of Ir, against 4% of all others."], "caution": "Some of these results are doubtful; see the notes after them.", "values": {"sites": {"Ta1": {"Vzz_1e21_V_per_m2": -4.27, "asymmetry": 0.0, "isotope": "181Ta", "quadrupole_coupling_size_MHz": 327, "highest_NQR_line_MHz": 70.1}, "Ta2": {"Vzz_1e21_V_per_m2": -5.56, "asymmetry": 0.06, "isotope": "181Ta", "quadrupole_coupling_size_MHz": 426, "highest_NQR_line_MHz": 91.3}, "Ni": {"Vzz_1e21_V_per_m2": -3.62, "asymmetry": 0.0, "isotope": "61Ni", "quadrupole_coupling_size_MHz": 14.2, "highest_NQR_line_MHz": 7.08}, "N": {"Vzz_1e21_V_per_m2": 0.17, "asymmetry": 0.0, "Vzz_axis": "along ⟨111⟩", "isotope": "14N", "quadrupole_coupling_size_MHz": 0.082, "highest_NQR_line_MHz": 0.061}}}, "structure": {"origin_choice": 2, "cell": {"a": 11.537}, "sites": [["Ta", "16c", 0, 0, 0], ["Ta", "48f", 0.441, 0.125, 0.125], ["Ni", "32e", 0.205, 0.205, 0.205], ["N", "16d", 0.5, 0.5, 0.5]], "relaxed_in": "r²SCAN", "starting_structure": "a calculated one from the Materials Project"}, "ground_state": {"method": "r²SCAN", "program": "our DFT code", "energy_above_hull_meV_per_atom": 0, "magnetic_order": "none"}, "notes_on_the_results": {"notes": ["Among the atoms of N, Vzz lies along 4 different directions.", "By Löwdin's projections, N's p orbital along the axis of Vzz holds 1.40 electrons, and the two across it 1.40 each on average. These counts move charge from anions to cations, so they compare only between sites with like neighbours, and to about 0.03 electron. In our tests an imbalance of under 0.2 electron followed the gradient poorly.", "At Ta1, Ta2 and Ni, a coarser mesh of k-points may change the gradient by up to a quarter, or by 0.04 × 10²¹ V/m² where it is small."]}, "run_times": {"this_property": ["Our DFT code, r²SCAN single point with electric field gradients (28 atoms, 7×7×7 k-mesh): 13 s on 16 vCPUs (AMD EPYC).", "Our DFT code, r²SCAN single point with electric field gradients (28 atoms, 5×5×5 k-mesh): 20 s on 4 vCPUs (AMD EPYC).", "Our DFT code, r²SCAN single point (28 atoms, 6×6×6 k-mesh): 45 s on 4 vCPUs (AMD EPYC).", "Together these used 7.8 vCPU-minutes."]}}